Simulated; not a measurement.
{"material": "amorphous SiO₂/largely crystalline HfO₂ with an oxide layer of 50% In and 50% Nb", "family": "dipole layers between amorphous silica and largely crystalline hafnia", "design": {"dopant": "Nb", "codopant": "In", "share": 50}, "added_cations_1e14_per_cm2": {"In": 3.63, "Nb": 3.63}, "method": "Learned potentials made this structure. NEP89 quenched the two films, and PET-MAD relaxed them, and then, with every mass set to 25 u, melted the middle of the stack at 5000 K, held it at 3200 K for 4.5 ps, cooled it to 1400 K in 9 ps and then to 100 K, and relaxed it. r²SCAN at 500 eV (PAW, Γ point, dipole correction) then relaxed it for up to 12 steps, towards 0.12 eV/Å. Atoms tagged 0 stayed where the potentials put them, and those tagged 2 moved as one body. The undoped stacks' and crystalline oxides' values were calculated beforehand in the DFT code, with the same PAW files. A threshold shift is the vacuum step of a blank, which is the same stack with a layer of HfO₂, less this stack's.", "check_against_measurements": "This method missed its check: for six elements, differences between mean shifts were 0.32 V off, where 0.25 was allowed and predicting no change gives 0.44. That supports a large change's direction, and not its size. The other quantities are unchecked. No measured shift was compared for In. No measured shift was compared for Nb.", "limits": "There is no silicon channel, gate metal or fixed charge, and the layer was put at the interface by hand. The potentials have no explicit long-range electrostatics. PET-MAD's energies favour large dipoles more than r²SCAN's do, so it probably exaggerates differences between layers. The slab's free faces can set its gap. The melt's height is fixed by an assumed volume for each oxide, which the added thickness mostly repeats.", "note": "This is one small glass. Its step scatters from glass to glass by 0.6 to 1.2 V, depending on the layer, so only the mean of many is a prediction. A state's shares are as the DFT code divides it among the atoms, and another division would give other shares.", "zero_of_the_shifts": "The blank only adds HfO₂ to HfO₂, which should shift nothing, yet its vacuum step lies 0.26 ± 0.05 V from that of the stack with no layer, for an unknown cause. So the zero of these shifts is unsure by about that much, and those from the blank were mostly more negative than the measured ones. This layer's mean shift is negative from the blank and positive from the stack with no layer, so the calculation doesn't show which way it moves a threshold.", "threshold_shift_of_all_cells_V": {"mean": -0.036, "standard_error": 0.068, "cells": 126, "mean_from_the_stack_with_no_layer": 0.229}, "r2SCAN": {"vacuum_step_hafnia_less_silica_eV": -1.431, "slab_gap_eV": 3.288, "highest_filled_state_shares": {"O": 0.95, "Si": 0.01, "Hf": 0.03, "In": 0.0, "Nb": 0.01}, "lowest_empty_state_shares": {"O": 0.36, "Si": 0.01, "Hf": 0.1, "In": 0.07, "Nb": 0.46}, "threshold_shift_V": -0.43, "largest_force_left_eV_per_angstrom": 0.077, "dopants": {"In": {"effective_coordination_number": 4.44, "oxygen_bond_angstrom": 2.104, "share_of_its_oxygens_on_Si": 0.29, "share_of_its_oxygens_on_Hf": 0.65}, "Nb": {"effective_coordination_number": 4.55, "oxygen_bond_angstrom": 1.906, "share_of_its_oxygens_on_Si": 0.28, "share_of_its_oxygens_on_Hf": 0.61}}, "Si_O_Si_bridges": 41, "oxygens_on_one_Si": 14, "O_O_bonds": 0}, "structure_from_the_learned_potentials": {"cell_angstrom": [10.5, 10.5, 29.0], "elements": "O O O O Si O Si O O O O O Si O O Si Si Si O Si Si O O O Si O Si O O Si O O O Si O O O O O Si Si O O Si O O O O O Si Si O O O O O O Si Si O Si O O O Si Si O O Si O O Si O Hf Hf O O O O O O O O O O O O Hf O O Hf Hf O O O Hf Hf O O Hf O Hf Hf O Hf Hf Hf Hf O O Hf O Hf O O O O O O O O O O Hf O O O O Hf Hf Hf Hf O O O O Hf O Hf O O Hf O O In O Nb Nb Nb O In O O Nb O In O O O In O O O O O O O O", "tags": "010011110010000101000110111100010010000011101100100010111111000110101101212112222211122112221222111211121121112222121111211121222112122222212111111111111111111111111111", "positions_angstrom": [[7.958, 3.794, 7.453], [6.25, 8.877, 9.904], [5.118, 6.359, 5.153], [9.864, 5.05, 5.902], [2.914, 9.693, 9.385], [0.812, 2.827, 9.571], [3.29, 5.066, 10.571], [5.222, 2.192, 18.208], [9.252, 0.925, 7.604], [0.346, 1.408, 5.471], [9.122, 2.717, 13.456], [6.62, 9.999, 7.467], [1.799, 3.466, 8.415], [5.679, 4.941, 7.242], [5.818, 0.955, 5.294], [10.162, 6.988, 12.044], [1.825, 1.175, 6.149], [5.631, 1.538, 12.901], [1.164, 7.209, 6.36], [4.845, 2.131, 5.844], [5.746, 4.946, 5.609], [6.515, 3.88, 9.51], [3.856, 4.059, 14.928], [1.703, 10.051, 6.154], [0.913, 1.366, 10.308], [3.148, 7.191, 12.807], [7.637, 4.984, 10.051], [9.036, 4.228, 10.136], [5.318, 7.782, 7.482], [0.31, 5.913, 6.934], [3.46, 8.271, 5.808], [5.886, 3.065, 12.395], [8.858, 8.914, 8.633], [5.643, 9.071, 8.416], [3.09, 8.776, 10.688], [2.117, 8.838, 8.233], [7.311, 4.863, 5.144], [4.976, 3.59, 5.092], [1.847, 2.175, 7.437], [2.095, 8.552, 6.634], [8.932, 7.323, 9.092], [6.512, 7.466, 16.781], [7.74, 0.476, 9.894], [9.296, 1.217, 5.975], [3.384, 4.513, 12.145], [3.052, 3.996, 9.341], [4.357, 10.012, 8.734], [9.771, 6.56, 7.959], [7.594, 6.373, 9.175], [6.4, 3.652, 7.926], [5.002, 7.804, 5.882], [8.697, 2.614, 5.398], [9.545, 7.168, 10.559], [8.28, 0.032, 5.425], [10.274, 0.313, 9.882], [7.617, 9.315, 12.052], [2.231, 6.287, 10.464], [8.987, 0.019, 8.944], [6.814, 10.065, 10.89], [0.9, 8.042, 11.972], [6.719, 10.214, 5.829], [3.318, 1.574, 5.571], [5.481, 2.404, 7.354], [0.708, 1.892, 11.861], [8.55, 9.028, 13.341], [8.514, 4.124, 5.956], [2.289, 0.606, 9.905], [6.064, 8.851, 5.205], [8.02, 2.244, 14.546], [7.213, 5.367, 11.595], [1.253, 4.799, 7.666], [2.362, 7.584, 11.483], [6.307, 2.367, 22.084], [8.913, 1.077, 17.647], [7.771, 2.364, 23.476], [7.155, 0.008, 17.111], [5.376, 0.677, 20.224], [1.054, 5.867, 22.087], [1.054, 9.371, 22.084], [1.056, 2.37, 22.094], [9.029, 9.38, 21.886], [3.818, 7.621, 23.843], [8.976, 1.509, 15.678], [7.816, 2.838, 18.173], [4.951, 7.237, 20.16], [6.624, 4.112, 23.906], [3.781, 9.381, 21.887], [2.133, 6.96, 17.221], [0.241, 0.612, 20.275], [3.816, 4.119, 23.853], [5.194, 7.615, 22.377], [7.776, 5.864, 23.475], [4.233, 1.509, 13.676], [1.379, 7.62, 23.896], [9.032, 2.368, 21.894], [5.188, 0.617, 22.376], [3.164, 2.289, 15.163], [4.648, 9.186, 17.485], [0.757, 5.656, 18.046], [10.438, 0.62, 22.378], [3.714, 5.986, 18.04], [4.143, 3.933, 18.299], [4.348, 0.353, 18.469], [6.629, 7.615, 23.902], [6.13, 6.749, 18.634], [1.154, 2.493, 19.718], [7.776, 9.368, 23.473], [0.766, 4.042, 16.56], [2.684, 3.942, 19.734], [5.853, 4.905, 17.439], [2.526, 5.867, 23.473], [6.303, 9.366, 22.087], [2.525, 2.368, 23.481], [9.064, 4.119, 23.85], [3.629, 0.827, 16.556], [1.372, 0.617, 23.905], [2.07, 0.057, 14.612], [9.34, 4.652, 16.421], [10.148, 7.909, 20.147], [0.116, 2.366, 17.98], [9.063, 0.616, 23.851], [7.922, 5.622, 18.63], [2.633, 3.257, 17.168], [8.611, 9.391, 19.884], [6.621, 0.617, 23.902], [4.81, 5.651, 10.549], [3.814, 0.62, 23.849], [1.375, 4.121, 23.908], [10.441, 7.62, 22.374], [6.52, 2.266, 19.834], [3.307, 5.88, 14.256], [10.44, 4.116, 22.382], [5.305, 5.881, 13.74], [9.031, 5.87, 21.89], [9.068, 7.621, 23.843], [3.783, 5.865, 21.89], [2.525, 9.372, 23.471], [3.781, 2.372, 21.895], [5.188, 4.113, 22.381], [8.02, 0.802, 19.562], [6.305, 5.863, 22.091], [1.158, 9.529, 19.127], [9.811, 9.812, 18.204], [1.775, 9.044, 17.138], [3.048, 6.187, 20.069], [9.701, 10.093, 13.476], [6.391, 9.155, 16.07], [7.615, 4.285, 17.015], [3.188, 9.579, 15.699], [5.724, 0.525, 11.627], [0.279, 1.178, 13.855], [10.472, 4.018, 20.272], [4.908, 9.52, 14.894], [5.498, 4.898, 12.215], [0.158, 5.512, 12.46], [10.004, 3.717, 11.806], [7.196, 3.416, 15.36], [6.898, 1.25, 13.924], [2.495, 0.579, 19.145], [9.742, 5.874, 19.549], [9.124, 7.526, 13.162], [7.646, 8.984, 14.708], [3.238, 7.548, 15.565], [1.687, 5.593, 15.657], [2.088, 7.774, 19.265], [1.183, 2.723, 14.966], [7.3, 8.17, 19.362], [5.458, 3.988, 20.116]]}, "structure_after_r2SCAN": {"cell_angstrom": [10.5, 10.5, 29.0], "elements": "O O O O Si O Si O O O O O Si O O Si Si Si O Si Si O O O Si O Si O O Si O O O Si O O O O O Si Si O O Si O O O O O Si Si O O O O O O Si Si O Si O O O Si Si O O Si O O Si O Hf Hf O O O O O O O O O O O O Hf O O Hf Hf O O O Hf Hf O O Hf O Hf Hf O Hf Hf Hf Hf O O Hf O Hf O O O O O O O O O O Hf O O O O Hf Hf Hf Hf O O O O Hf O Hf O O Hf O O In O Nb Nb Nb O In O O Nb O In O O O In O O O O O O O O", "tags": "010011110010000101000110111100010010000011101100100010111111000110101101212112222211122112221222111211121121112222121111211121222112122222212111111111111111111111111111", "positions_angstrom": [[7.958, 3.794, 7.453], [6.283, 8.802, 9.864], [5.118, 6.359, 5.153], [9.864, 5.05, 5.902], [2.921, 9.682, 9.377], [0.812, 2.818, 9.576], [3.269, 5.043, 10.543], [5.061, 1.83, 17.954], [9.252, 0.925, 7.604], [0.346, 1.408, 5.471], [9.002, 2.492, 13.208], [6.62, 9.999, 7.467], [1.799, 3.466, 8.415], [5.679, 4.941, 7.242], [5.818, 0.955, 5.294], [10.248, 6.872, 11.992], [1.825, 1.175, 6.149], [5.532, 1.37, 12.762], [1.164, 7.209, 6.36], [4.845, 2.131, 5.844], [5.746, 4.946, 5.609], [6.544, 3.875, 9.511], [3.724, 3.773, 14.83], [1.703, 10.051, 6.154], [0.931, 1.33, 10.257], [3.276, 7.083, 12.716], [7.683, 4.961, 10.043], [9.094, 4.23, 10.089], [5.318, 7.782, 7.482], [0.31, 5.913, 6.934], [3.46, 8.271, 5.808], [5.773, 2.891, 12.222], [8.858, 8.914, 8.633], [5.643, 9.071, 8.416], [3.07, 8.8, 10.701], [2.117, 8.838, 8.233], [7.311, 4.863, 5.144], [4.976, 3.59, 5.092], [1.847, 2.175, 7.437], [2.095, 8.552, 6.634], [8.962, 7.327, 9.097], [6.358, 7.103, 16.508], [7.733, 0.472, 9.854], [9.296, 1.217, 5.975], [3.27, 4.441, 12.095], [3.06, 3.971, 9.318], [4.357, 10.012, 8.734], [9.771, 6.56, 7.959], [7.624, 6.384, 9.232], [6.4, 3.652, 7.926], [5.002, 7.804, 5.882], [8.697, 2.614, 5.398], [9.692, 7.151, 10.503], [8.28, 0.032, 5.425], [10.289, 0.279, 9.853], [7.796, 9.267, 11.901], [2.269, 6.304, 10.389], [8.989, 0.012, 8.924], [6.86, 9.986, 10.826], [0.967, 7.945, 12.058], [6.719, 10.214, 5.829], [3.318, 1.574, 5.571], [5.481, 2.404, 7.354], [0.725, 1.787, 11.818], [8.514, 8.777, 13.262], [8.514, 4.124, 5.956], [2.309, 0.613, 9.84], [6.064, 8.851, 5.205], [7.91, 2.093, 14.343], [7.274, 5.268, 11.616], [1.253, 4.799, 7.666], [2.422, 7.551, 11.473], [6.134, 1.979, 21.8], [8.772, 0.761, 17.402], [7.599, 1.976, 23.192], [7.047, -0.334, 16.826], [5.227, 0.298, 19.947], [0.881, 5.479, 21.803], [0.881, 8.983, 21.799], [0.884, 1.982, 21.809], [8.857, 8.992, 21.602], [3.645, 7.233, 23.558], [8.842, 1.373, 15.486], [7.647, 2.511, 17.913], [4.775, 6.871, 19.919], [6.451, 3.724, 23.622], [3.608, 8.993, 21.603], [2.022, 6.673, 16.98], [0.07, 0.245, 20.001], [3.643, 3.731, 23.569], [5.021, 7.227, 22.093], [7.604, 5.476, 23.191], [4.122, 1.305, 13.489], [1.206, 7.232, 23.611], [8.859, 1.98, 21.61], [5.015, 0.229, 22.092], [3.01, 1.994, 14.984], [4.508, 8.838, 17.218], [0.704, 5.327, 17.867], [10.265, 0.232, 22.094], [3.596, 5.673, 17.789], [4.02, 3.593, 18.056], [4.178, 0.003, 18.214], [6.456, 7.227, 23.618], [5.932, 6.425, 18.366], [1.034, 2.112, 19.462], [7.604, 8.98, 23.188], [0.65, 3.746, 16.376], [2.535, 3.607, 19.481], [5.706, 4.551, 17.226], [2.353, 5.479, 23.188], [6.131, 8.978, 21.803], [2.352, 1.98, 23.197], [8.891, 3.731, 23.565], [3.49, 0.494, 16.319], [1.2, 0.229, 23.621], [1.967, -0.16, 14.35], [9.249, 4.373, 16.29], [9.98, 7.538, 19.86], [-0.017, 2.015, 17.743], [8.89, 0.228, 23.567], [7.757, 5.321, 18.394], [2.48, 2.883, 16.974], [8.454, 9.023, 19.59], [6.448, 0.229, 23.617], [4.808, 5.559, 10.544], [3.642, 0.232, 23.565], [1.203, 3.733, 23.623], [10.268, 7.232, 22.09], [6.37, 1.89, 19.568], [3.164, 5.539, 14.014], [10.267, 3.728, 22.097], [5.219, 5.584, 13.706], [8.858, 5.482, 21.606], [8.896, 7.233, 23.559], [3.611, 5.477, 21.606], [2.352, 8.984, 23.187], [3.608, 1.984, 21.611], [5.016, 3.725, 22.097], [7.864, 0.444, 19.292], [6.132, 5.475, 21.806], [1.0, 9.2, 18.844], [9.652, 9.472, 17.926], [1.644, 8.763, 16.886], [2.836, 5.812, 19.797], [9.666, 9.752, 13.721], [6.211, 8.813, 15.843], [7.494, 4.013, 16.812], [3.039, 9.27, 15.403], [5.68, 0.33, 11.528], [0.138, 0.946, 13.686], [10.31, 3.634, 19.994], [4.76, 9.256, 14.644], [5.545, 4.753, 12.137], [0.29, 5.391, 12.364], [10.031, 3.616, 11.744], [7.1, 3.316, 15.066], [6.785, 1.072, 13.783], [2.338, 0.264, 18.898], [9.613, 5.503, 19.274], [9.105, 7.288, 13.05], [7.415, 8.627, 14.446], [3.076, 7.265, 15.334], [1.558, 5.297, 15.443], [1.971, 7.48, 19.023], [1.048, 2.5, 14.749], [7.095, 7.874, 19.053], [5.298, 3.615, 19.86]]}, "run_times": ["melt and quench of 2 cells with the learned potential PET-MAD, 64 runs (168 atoms): 4,223 to 6,777 s each on 4 vCPUs (AMD EPYC).", "r²SCAN relaxation, 127 runs (168 atoms): 143 to 1,041 s each on 16 vCPUs (AMD EPYC, Intel Xeon).", "HSE06 single point, 4 runs (168 atoms): 606 to 761 s each on 16 vCPUs (AMD EPYC, Intel Xeon)."]}